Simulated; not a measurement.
{"formula": "Ba8Mn8O23", "space_group": "Amm2", "property": "refractive index and optical absorption", "method": {"name": "r²SCAN+U by independent particles, moved to HSE06's gap, without excitons, local fields, phonons or spin–orbit coupling", "program": "dft", "known_error": "We have no test on magnets, and in our tests on 54 other crystals with direct gaps over 1.2 eV, it missed the refractive index measured below the gap by 3% on average."}, "notes": ["In a magnet one shift for all transitions is crude, and those within an ion's own shell, which colour many such crystals, are missing.", "The onsets share the error of HSE06's gap. In our tests on 44 magnetic insulators of 3d metals, HSE06 missed the measured gap, mostly an edge of absorption, by 0.7 eV on average, and was usually too wide.", "The remaining notes are on the crystal's structure and ground state.", "In our tests on oxides, the gap in r²SCAN with a U missed measured ones by 0.5 eV on average, and was about as often too wide as too narrow.", "r²SCAN+U can choose the wrong magnetic order, or give one to a crystal that really has none."], "values": {"refractive_index_at_long_wavelengths": 2.22, "electronic_permittivity": 4.92, "refractive_index_at_589_nm": 2.33, "refractive_index_at_589_nm_by_polarisation": {"along a": 2.46, "along b": 2.24, "along c": 2.3}, "birefringence_at_long_wavelengths": 0.172, "birefringence_at_589_nm": 0.22, "abbe_number": 13, "onset_of_direct_absorption_at_1_per_μm_eV": 3.27, "onset_above_band_gap_eV": 0.0, "onset_of_direct_absorption_at_10_per_μm_eV": 3.43, "direct_absorption_at_589_nm_per_μm": 0, "efficiency_of_an_ideal_solar_cell_0.5_μm_thick_by_direct_absorption_percent": 2.4}, "structure": {"cell": {"a": 18.991, "b": 5.679, "c": 9.926}, "sites": [["Ba", "2a", 0, 0, 0], ["Ba", "2b", 0.5, 0, 0.3266], ["Ba", "4c", 0.1242, 0, 0.6662], ["Ba", "4c", 0.246, 0, -0.0015], ["Ba", "4c", 0.3638, 0, 0.6576], ["Mn", "4c", 0.064, 0, 0.3332], ["Mn", "4c", 0.1925, 0, 0.3342], ["Mn", "4c", 0.3237, 0, 0.3291], ["Mn", "4c", 0.4289, 0, -0.0033], ["O", "2a", 0, 0, 0.4815], ["O", "4c", 0.1273, 0, 0.1858], ["O", "4c", 0.255, 0, 0.4811], ["O", "4c", 0.3739, 0, 0.1692], ["O", "4d", 0, 0.2239, 0.2591], ["O", "4e", 0.5, 0.2177, 0.0497], ["O", "8f", 0.1272, 0.2238, 0.4075], ["O", "8f", 0.255, 0.2211, 0.2598], ["O", "8f", 0.3782, 0.249, 0.905]], "relaxed_in": "r²SCAN+U (U = 1.7 eV on Mn)", "starting_structure": "a calculated one from the Materials Project"}, "ground_state": {"method": "r²SCAN+U", "program": "dft", "energy_above_hull_meV_per_atom": 0, "magnetic_order": "antiferromagnetic"}, "notes_on_the_results": {"notes": ["Every transition is moved up by 0.99 eV, which makes the least direct gap 3.27 eV, as in HSE06. That is also its band gap.", "The transition across r²SCAN+U's least direct gap is weak: its Kane energy 2|p|²/m is 0.09 eV, as a mean over polarisations (0.00 along a, 0.05 along b and 0.22 along c). That is summed over the 2 transitions within about 0.03 eV of the lowest. The first transition at that point whose mean Kane energy is 1 eV or more lies 1.56 eV higher.", "The polarisations' onsets lie close together: their spread, from where one reaches 1 per μm to where all do, is 0.01 eV.", "Up to 10 eV, the mean ε₂, smoothed by 0.1 eV, has peaks of 3.5 at 3.5 eV, 5.9 at 5.1 eV and 5.5 at 6.6 eV."]}, "run_times": {"this_property": ["HSE06 single point with band energies (78 atoms, 6 k-points, bands at 3 k-points, spin-polarised): 3.3 min on 32 vCPUs (AMD EPYC).", "r²SCAN+U single point with independent-particle optics (78 atoms, 48 k-points, 24-point k-mesh for the optics, 727 bands, k·p interpolation between the k-points, spin-polarised): 11 min on 16 vCPUs (AMD EPYC).", "r²SCAN+U single point with independent-particle optics (78 atoms, 48 k-points, 1 k-point for the optics, 269 empty bands, spin-polarised): 21 min on 16 vCPUs (AMD EPYC).", "Together these used 10 vCPU-hours."]}}